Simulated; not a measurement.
{"formula": "C16H16I2O14Zn2", "space_group": "C2", "property": "Seebeck coefficient against doping and temperature", "of": {"carriers": "holes"}, "method": {"name": "Boltzmann equation at a constant relaxation time, on HSE06's bands with spin–orbit coupling, as our own script fitted them to its levels and r²SCAN's", "program": "The DFT code and BoltzTraP2 26.3.1", "known_error": "In our only tests with gaps over 1 eV in r²SCAN, on three oxides and TiCoSb, whose gaps reach 2.2 eV, it fell short of all 14 measured coefficients, typically by a third. Our checks add no k-points between the lines that a note describes, so a value can occasionally be off by several times what they show, above all where many bands cross near an edge, as in a supercell."}, "notes": ["Each mass is that of one parabolic band with as many holes and the same conductivity or Seebeck coefficient.", "While one sign of carrier conducts, the coefficient depends on how the relaxation time changes with energy, and not on its length. The second set of values has scattering in proportion to the density of states, which in doped crystals missed measurements by more, nearly always falling short, and sometimes had the wrong sign.", "The highest power factor is sought among the dopings of 10¹⁷ to 10²¹ per cm³ that give the coefficient the carriers' own sign, and leave the Fermi level within 0.5 eV of the gap.", "Doping only moves the Fermi level in the static crystal's bands, which is crude at 10²¹ per cm³. Phonon drag and polarons are left out, and whether the crystal can be so doped or so heated isn't calculated.", "The remaining notes are on the crystal's structure and ground state.", "The gap in r²SCAN+rVV10 is typically 20 to 30% too narrow, by our tests."], "caution": "Some of these results are doubtful; see the notes after them.", "values": {"net_doping_per_cm3": [1e+18, 1e+19, 1e+20, 1e+21], "seebeck_coefficient_microvolt_per_K": {"300 K": [671, 473, 274, 69], "600 K": [702, 503, 303, 90], "900 K": [720, 521, 321, 113]}, "seebeck_coefficient_with_scattering_by_density_of_states_microvolt_per_K": {"300 K": [656, 458, 259, 53], "600 K": [690, 492, 292, 80], "900 K": [712, 514, 314, 108]}, "seebeck_coefficient_by_axis_microvolt_per_K": {"best conducting": {"300 K": [673, 475, 276, 67], "600 K": [702, 503, 303, 89], "900 K": [718, 520, 320, 111]}, "second": {"300 K": [670, 471, 273, 73], "600 K": [702, 504, 304, 91], "900 K": [720, 521, 322, 113]}, "third": {"300 K": [632, 434, 237, 52], "600 K": [692, 494, 295, null], "900 K": [null, null, null, null]}}, "conductivity_over_relaxation_time_1e18_per_ohm_m_s": {"300 K": [0.0045, 0.045, 0.45, 3.7], "600 K": [0.0032, 0.032, 0.32, 2.5], "900 K": [0.0023, 0.023, 0.23, 1.8]}, "conductivity_over_relaxation_time_by_axis_1e18_per_ohm_m_s": {"best conducting": {"300 K": [0.009, 0.09, 0.89, 7.4], "600 K": [0.0065, 0.065, 0.63, 4.9], "900 K": [0.0047, 0.047, 0.46, 3.6]}, "second": {"300 K": [0.0042, 0.042, 0.41, 3.4], "600 K": [0.003, 0.03, 0.29, 2.3], "900 K": [0.0022, 0.022, 0.21, 1.7]}, "third": {"300 K": [0.00031, 0.0031, 0.029, 0.17], "600 K": [0.00018, 0.0018, 0.017, null], "900 K": [null, null, null, null]}}, "fermi_level_below_the_valence_band_top_eV": {"300 K": [-0.15, -0.09, -0.03, 0.06], "600 K": [-0.34, -0.23, -0.1, 0.04], "900 K": [-0.55, -0.37, -0.19, 0.01]}, "conductivity_mass_in_electron_masses": {"300 K": [6.2, 6.2, 6.3, 7.7], "600 K": [8.7, 8.8, 8.9, 12], "900 K": [12, 12, 12, 16]}, "seebeck_mass_in_electron_masses": {"300 K": [4.0, 4.0, 3.8, 2.4], "600 K": [2.5, 2.5, 2.4, 1.6], "900 K": [1.9, 1.9, 1.9, 1.4]}, "highest_power_factor_over_relaxation_time_1e10_W_per_m_K2_s": {"300 K": 4.1, "600 K": 3.8, "900 K": 3.3}, "doping_at_that_power_factor_per_cm3": {"300 K": 3e+20, "600 K": 3e+20, "900 K": 4e+20}, "seebeck_coefficient_at_that_power_factor_microvolt_per_K": {"300 K": 184, "600 K": 201, "900 K": 202}, "gap_of_these_bands_eV": 4.15}, "structure": {"cell": {"a": 10.79, "b": 9.592, "c": 11.205, "beta": 98.89}, "sites": [["Zn", "2a", 0, 0.0063, 0], ["Zn", "2a", 0, 0.4265, 0], ["H", "4c", 0.0567, 0.8098, 0.3663], ["H", "4c", 0.1052, 0.1, 0.7731], ["H", "4c", 0.1141, 0.6718, 0.0384], ["H", "4c", 0.147, 0.3261, 0.8503], ["H", "4c", 0.1706, 0.5891, 0.1523], ["H", "4c", 0.1624, 0.1868, 0.6785], ["H", "4c", 0.1752, 0.0171, 0.3066], ["H", "4c", 0.2142, 0.455, 0.9213], ["C", "4c", 0.0268, 0.7453, 0.6463], ["C", "4c", 0.0452, 0.6505, 0.5568], ["C", "4c", 0.0835, 0.8517, 0.8486], ["C", "4c", 0.1126, 0.7583, 0.7518], ["C", "4c", 0.1522, 0.5667, 0.5763], ["C", "4c", 0.1756, 0.1978, 0.1273], ["C", "4c", 0.2214, 0.6775, 0.7673], ["C", "4c", 0.2407, 0.5805, 0.6797], ["O", "4c", 0.0127, 0.9575, 0.8209], ["O", "4c", 0.0956, 0.5969, 0.0924], ["O", "4c", 0.1076, 0.3019, 0.1313], ["O", "4c", 0.133, 0.4152, 0.8886], ["O", "4c", 0.1254, 0.8254, 0.9572], ["O", "4c", 0.1692, 0.1697, 0.764], ["O", "4c", 0.1621, 0.1032, 0.0469], ["I", "4c", 0.1813, 0.4178, 0.4461]], "relaxed_in": "r²SCAN+rVV10", "starting_structure": "a measured one from the Crystallography Open Database"}, "ground_state": {"method": "r²SCAN+rVV10", "program": "dft", "energy_above_hull_meV_per_atom": 155, "magnetic_order": "none"}, "notes_on_the_results": {"notes": ["The holes are so heavy that they may hop rather than move in bands, which the calculation assumes.", "The bands are r²SCAN's, corrected by a fit to HSE06's own levels at 27 k-points. Near the edges the fit misses a point that is left out of it by about 6 meV, on average.", "The bands have a gap of 4.15 eV, against a gap of 3.42 eV in r²SCAN with spin–orbit coupling.", "Within 0.3 eV of their top, the valence bands have maxima at the zone-boundary point k = (0, 0, 0.5) (one valley), at the zone-boundary point k = (0.5, 0.5, −0.5) (one valley, in one spin–orbit branch, 0.24 eV lower) and at a point near k = (0.02, 0.65, −0.5) (2 valleys, in one spin–orbit branch, 0.25 eV lower). Here k is in the reciprocal axes of the conventional cell. Valleys with a barrier of under 15 meV between them count as one. Where the coupling parts the spins, a valley that is named for a point may lie beside it. Where two bands cross, the interpolation can make the crossing look like a valley.", "The sums count the calculated bands' states within 1.2 eV of the band edges, with BoltzTraP2's limit on the Fermi function's argument (fd._FD_XMAX) set to 60. For the second set, our script finds the mean squared velocity at each energy in bins of 0.005 meV, on up to eight randomly shifted k-meshes.", "BoltzTraP2 interpolated the bands from 124 k-points that symmetry leaves distinct, and misses further points near the edges by about 1 meV. The crystal's lattice planes lie up to 11.1 Å apart, so each k-point near a band edge was put on a line of 12 across the zone, at right angles to those planes. As a check, the sums were repeated with lines of half as many, and with a Fourier series that is smoother from one line to the next, each time with other random shifts. That changes the given tables of Seebeck coefficients and conductivities by 5% or less, with a coefficient's size taken as at least 86 μV/K and at most 500. Any that it changes by over 5%, or doesn't give, is null, as is an axis's coefficient wherever its conductivity is. So is any mass or power factor that rests on one, or itself changes by over 10%, or whose best doping isn't settled.", "The values without an axis are for grains of all orientations side by side. In so low a symmetry the axes are the conductivity's principal ones, which are found anew at each doping and temperature. It can conduct under 5% as well along the third as it does at best, so the coefficient there is of little use."]}, "run_times": {"this_property": ["r²SCAN single point (50 atoms, 16 k-points): 30 s on 4 vCPUs (AMD EPYC).", "r²SCAN single point (50 atoms, 75 k-points): 32 s on 16 vCPUs (AMD EPYC).", "r²SCAN single point with band energies, 2 runs (50 atoms, 16 k-points): 25 s (bands at 28 k-points) and 41 s (bands at 55 k-points) on 16 vCPUs (AMD EPYC).", "r²SCAN+SOC single point with band energies, 4 runs (50 atoms, 16 k-points): from 31 s (bands at 4 k-points) to 1.7 min (bands at 24 k-points) on 16 vCPUs (Intel Xeon), summing to 4.2 min.", "Gaussian-process model of a hybrid's correction to the bands, 3 runs: 1 s each on 4 vCPUs (Intel Xeon), summing to 3 s.", "HSE06+SOC single point with band energies, 4 runs (50 atoms, 9 k-points, light settings): from 4.0 min to 6.3 min (both of those: bands at 6 k-points) on 32 vCPUs (Intel Xeon), summing to 20 min.", "r²SCAN+SOC single point with band energies, 2 runs (50 atoms, 16 k-points): 77 s (bands at 47 k-points) and 3.2 min (bands at 46 k-points) on 16 vCPUs (Intel Xeon).", "BoltzTraP2, band interpolation and Boltzmann transport, 3 runs (50 atoms, 28 bands): from 28 s (64 irreducible k-points) to 35 s (124 irreducible k-points) on 4 vCPUs (AMD EPYC), summing to 98 s.", "BoltzTraP2, band interpolation and search for valleys (50 atoms, 28 bands, 37 irreducible k-points): 3 s on 4 vCPUs (AMD EPYC).", "Together these used 14 vCPU-hours."]}}